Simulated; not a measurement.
{"material": "amorphous SiO₂/largely crystalline HfO₂ with an oxide layer of 75% Ge and 25% Ce", "family": "dipole layers between amorphous silica and largely crystalline hafnia", "design": {"dopant": "Ge", "codopant": "Ce", "share": 25}, "added_cations_1e14_per_cm2": {"Ce": 1.81, "Ge": 5.44}, "method": "Learned potentials made this structure. NEP89 quenched the two films, and PET-MAD relaxed them, and then, with every mass set to 25 u, melted the middle of the stack at 5000 K, held it at 3200 K for 4.5 ps, cooled it to 1400 K in 9 ps and then to 100 K, and relaxed it. r²SCAN at 500 eV (PAW, Γ point, dipole correction) then relaxed it for up to 12 steps, towards 0.12 eV/Å. Atoms tagged 0 stayed where the potentials put them, and those tagged 2 moved as one body. The undoped stacks' and crystalline oxides' values were calculated beforehand in the DFT code, with the same PAW files. A threshold shift is the vacuum step of a blank, which is the same stack with a layer of HfO₂, less this stack's.", "check_against_measurements": "This method missed its check: for six elements, differences between mean shifts were 0.32 V off, where 0.25 was allowed and predicting no change gives 0.44. That supports a large change's direction, and not its size. The other quantities are unchecked. No measured shift was compared for Ce. No measured shift was compared for Ge.", "limits": "There is no silicon channel, gate metal or fixed charge, and the layer was put at the interface by hand. The potentials have no explicit long-range electrostatics. PET-MAD's energies favour large dipoles more than r²SCAN's do, so it probably exaggerates differences between layers. The slab's free faces can set its gap. The melt's height is fixed by an assumed volume for each oxide, which the added thickness mostly repeats.", "note": "This is one small glass. Its step scatters from glass to glass by 0.6 to 1.2 V, depending on the layer, so only the mean of many is a prediction. A state's shares are as the DFT code divides it among the atoms, and another division would give other shares.", "zero_of_the_shifts": "The blank only adds HfO₂ to HfO₂, which should shift nothing, yet its vacuum step lies 0.26 ± 0.05 V from that of the stack with no layer, for an unknown cause. So the zero of these shifts is unsure by about that much, and those from the blank were mostly more negative than the measured ones.", "threshold_shift_of_all_cells_V": {"mean": -0.281, "standard_error": 0.07, "cells": 121, "mean_from_the_stack_with_no_layer": -0.006}, "r2SCAN": {"vacuum_step_hafnia_less_silica_eV": -1.041, "slab_gap_eV": 1.322, "highest_filled_state_shares": {"O": 0.96, "Si": 0.0, "Hf": 0.04, "Ge": 0.0, "Ce": 0.0}, "lowest_empty_state_shares": {"O": 0.03, "Si": 0.0, "Hf": 0.0, "Ge": 0.0, "Ce": 0.97}, "threshold_shift_V": 0.025, "largest_force_left_eV_per_angstrom": 0.07, "dopants": {"Ce": {"effective_coordination_number": 4.75, "oxygen_bond_angstrom": 2.236, "share_of_its_oxygens_on_Si": 0.18, "share_of_its_oxygens_on_Hf": 0.73}, "Ge": {"effective_coordination_number": 4.04, "oxygen_bond_angstrom": 1.756, "share_of_its_oxygens_on_Si": 0.39, "share_of_its_oxygens_on_Hf": 0.52}}, "Si_O_Si_bridges": 40, "oxygens_on_one_Si": 16, "O_O_bonds": 0}, "structure_from_the_learned_potentials": {"cell_angstrom": [10.5, 10.5, 29.0], "elements": "O Si O O O Si Si Si Si O O Si O O O O Si O O O O O O Si O Si O O O O O Si O O O O Si O O Si O O Si O Si Si O O O Si Si Si Si O Si Si O Si O O O Si Si O O O O O O O O O O Hf O O O Hf Hf Hf O O O Hf O O O O Hf Hf Hf Hf O Hf Hf O O O O O Hf Hf O O O Hf Hf Hf O O O O O O O Hf O O O O O O O Hf O O Hf Hf Hf O O Hf O O O O Hf O O O O O O Hf O O O O O O O Ge Ge O O O O O O Ge Ce Ce Ge Ge O Ge O O", "tags": "100111011111110000011000110101110111101010111000010100011101000001110001222211122121211111112122112221212221222211121112211212122111221122112212111111111111111111111111", "positions_angstrom": [[6.925, 9.23, 11.641], [4.524, 10.298, 5.774], [1.972, 4.996, 6.319], [3.132, 0.014, 9.629], [1.463, 5.573, 13.112], [5.911, 2.386, 11.185], [3.104, 3.962, 6.89], [10.161, 8.179, 15.447], [5.518, 9.779, 11.138], [0.684, 0.613, 10.325], [9.272, 6.452, 9.976], [2.219, 1.11, 10.358], [2.648, 1.345, 11.929], [7.202, 2.739, 10.223], [4.598, 0.019, 7.411], [3.506, 0.895, 5.11], [0.924, 6.164, 6.785], [7.426, 4.479, 6.167], [9.435, 8.549, 8.483], [4.075, 5.0, 13.3], [8.429, 7.12, 12.336], [1.912, 10.171, 6.715], [0.801, 6.593, 8.354], [9.848, 1.529, 6.118], [9.589, 9.752, 11.93], [8.608, 5.889, 11.315], [3.828, 8.836, 5.549], [9.397, 1.765, 11.931], [4.62, 3.964, 6.223], [0.435, 3.202, 13.504], [2.677, 4.777, 10.94], [10.328, 7.442, 9.337], [3.237, 8.404, 8.068], [6.132, 2.51, 12.78], [9.581, 4.89, 12.125], [3.21, 7.077, 11.863], [3.381, 8.312, 12.862], [7.57, 10.186, 7.367], [8.784, 1.896, 14.555], [2.565, 8.672, 6.594], [2.359, 2.536, 9.648], [9.697, 3.078, 6.524], [9.955, 1.918, 13.463], [5.247, 9.061, 9.698], [2.883, 5.55, 12.326], [2.15, 1.126, 5.993], [9.974, 0.565, 7.431], [9.91, 5.659, 6.401], [6.497, 2.114, 6.754], [3.341, 3.816, 9.835], [7.138, 0.727, 6.183], [9.685, 0.532, 10.935], [8.919, 4.444, 6.872], [8.658, 4.427, 8.491], [4.135, 9.626, 8.696], [7.328, 4.151, 9.43], [5.523, 0.848, 10.863], [0.075, 4.779, 13.422], [6.092, 4.233, 8.369], [10.43, 7.952, 13.833], [2.488, 2.455, 6.889], [8.942, 10.105, 8.249], [6.124, 3.7, 6.825], [1.508, 7.546, 6.111], [8.492, 1.073, 5.338], [7.276, 5.206, 10.687], [8.691, 0.308, 9.693], [0.684, 7.958, 10.659], [3.309, 4.565, 8.355], [6.03, 0.002, 5.238], [0.724, 1.404, 5.261], [4.718, 3.307, 10.526], [3.55, 2.777, 22.072], [5.3, 3.893, 22.353], [0.053, 5.304, 21.871], [5.293, 5.264, 23.822], [8.466, 3.944, 20.043], [7.586, 9.551, 16.265], [9.24, 5.365, 16.66], [7.052, 1.31, 23.463], [7.05, 0.054, 21.881], [8.948, 9.606, 20.219], [1.798, 0.014, 23.835], [5.835, 7.06, 17.509], [7.047, 8.028, 22.064], [7.645, 9.118, 14.316], [4.314, 0.519, 18.223], [7.144, 8.667, 18.157], [4.334, 10.475, 16.249], [7.007, 10.021, 19.669], [0.444, 5.98, 19.894], [2.823, 6.897, 16.101], [3.538, 5.304, 21.871], [8.232, 2.526, 18.588], [8.803, 3.892, 22.356], [8.796, 5.267, 23.823], [3.417, 3.798, 18.237], [5.115, 3.877, 20.12], [8.805, 0.015, 23.833], [5.3, 0.015, 23.836], [5.297, 9.145, 22.363], [3.594, 5.32, 19.666], [3.547, 0.053, 21.879], [1.571, 9.618, 20.326], [0.052, 2.777, 22.074], [3.543, 6.555, 23.457], [1.8, 3.895, 22.36], [5.018, 2.459, 18.505], [0.051, 0.055, 21.875], [0.046, 8.029, 22.067], [5.304, 2.457, 23.882], [1.792, 7.708, 23.886], [0.598, 10.064, 18.182], [3.332, 7.824, 14.372], [5.593, 6.473, 19.503], [3.551, 1.308, 23.463], [3.268, 0.321, 14.587], [9.034, 6.735, 20.092], [9.829, 9.752, 15.834], [1.802, 2.457, 23.89], [5.298, 7.705, 23.885], [6.628, 1.446, 19.468], [8.826, 7.458, 16.075], [7.045, 6.558, 23.452], [6.548, 3.054, 17.463], [7.042, 5.303, 21.867], [10.359, 0.912, 17.004], [8.798, 9.145, 22.359], [0.052, 1.306, 23.463], [5.29, 9.216, 20.22], [3.768, 6.716, 17.95], [7.459, 5.7, 19.834], [7.054, 2.778, 22.069], [8.793, 7.707, 23.883], [0.088, 5.564, 18.022], [1.791, 4.438, 20.242], [1.796, 9.145, 22.36], [3.545, 8.028, 22.072], [6.74, 4.671, 14.549], [1.946, 9.252, 12.641], [1.796, 5.265, 23.833], [8.801, 2.458, 23.889], [7.438, 5.77, 17.715], [0.046, 6.559, 23.456], [0.952, 7.52, 16.135], [5.596, 8.771, 16.314], [8.34, 0.608, 17.495], [9.899, 5.216, 14.799], [2.152, 6.995, 19.849], [4.428, 9.398, 12.299], [4.952, 6.189, 15.819], [0.014, 10.445, 19.872], [5.416, 5.739, 14.189], [10.019, 1.56, 19.223], [9.162, 3.336, 17.039], [1.416, 2.161, 16.663], [4.204, 2.342, 16.298], [6.25, 0.594, 15.723], [0.521, 0.715, 13.847], [2.726, 3.328, 16.622], [6.686, 2.574, 14.91], [3.23, 8.973, 19.11], [0.266, 8.555, 12.26], [7.209, 8.174, 12.986], [3.087, 8.992, 16.983], [2.155, 0.473, 13.334], [5.818, 7.122, 13.197], [2.425, 4.898, 15.94]]}, "structure_after_r2SCAN": {"cell_angstrom": [10.5, 10.5, 29.0], "elements": "O Si O O O Si Si Si Si O O Si O O O O Si O O O O O O Si O Si O O O O O Si O O O O Si O O Si O O Si O Si Si O O O Si Si Si Si O Si Si O Si O O O Si Si O O O O O O O O O O Hf O O O Hf Hf Hf O O O Hf O O O O Hf Hf Hf Hf O Hf Hf O O O O O Hf Hf O O O Hf Hf Hf O O O O O O O Hf O O O O O O O Hf O O Hf Hf Hf O O Hf O O O O Hf O O O O O O Hf O O O O O O O Ge Ge O O O O O O Ge Ce Ce Ge Ge O Ge O O", "tags": "100111011111110000011000110101110111101010111000010100011101000001110001222211122121211111112122112221212221222211121112211212122111221122112212111111111111111111111111", "positions_angstrom": [[7.023, 9.191, 11.478], [4.524, 10.298, 5.774], [1.972, 4.996, 6.319], [3.14, 0.011, 9.62], [1.487, 5.688, 12.995], [5.946, 2.418, 11.173], [3.104, 3.962, 6.89], [10.168, 8.322, 15.341], [5.617, 9.799, 11.055], [0.7, 0.645, 10.298], [9.236, 6.5, 9.953], [2.231, 1.142, 10.288], [2.71, 1.447, 11.824], [7.237, 2.768, 10.216], [4.598, 0.019, 7.411], [3.506, 0.895, 5.11], [0.924, 6.164, 6.785], [7.426, 4.479, 6.167], [9.435, 8.549, 8.483], [4.114, 5.062, 13.187], [8.455, 7.074, 12.378], [1.912, 10.171, 6.715], [0.801, 6.593, 8.354], [9.848, 1.529, 6.118], [9.625, 9.779, 11.877], [8.61, 5.901, 11.289], [3.828, 8.836, 5.549], [9.415, 1.803, 11.911], [4.62, 3.964, 6.223], [0.536, 3.268, 13.39], [2.671, 4.772, 10.896], [10.327, 7.448, 9.321], [3.237, 8.404, 8.068], [6.2, 2.585, 12.759], [9.627, 4.88, 12.01], [3.272, 7.121, 11.716], [3.446, 8.362, 12.707], [7.57, 10.186, 7.367], [9.011, 1.912, 14.596], [2.565, 8.672, 6.594], [2.371, 2.549, 9.559], [9.697, 3.078, 6.524], [10.076, 1.97, 13.395], [5.293, 9.079, 9.637], [2.914, 5.615, 12.227], [2.15, 1.126, 5.993], [9.974, 0.565, 7.431], [9.91, 5.659, 6.401], [6.497, 2.114, 6.754], [3.355, 3.81, 9.814], [7.138, 0.727, 6.183], [9.698, 0.572, 10.905], [8.919, 4.444, 6.872], [8.658, 4.427, 8.491], [4.135, 9.626, 8.696], [7.331, 4.175, 9.423], [5.612, 0.872, 10.842], [0.132, 4.837, 13.298], [6.092, 4.233, 8.369], [10.52, 8.039, 13.758], [2.488, 2.455, 6.889], [8.942, 10.105, 8.249], [6.124, 3.7, 6.825], [1.508, 7.546, 6.111], [8.492, 1.073, 5.338], [7.263, 5.236, 10.673], [8.696, 0.34, 9.675], [0.71, 7.958, 10.614], [3.309, 4.565, 8.355], [6.03, 0.002, 5.238], [0.724, 1.404, 5.261], [4.726, 3.3, 10.512], [3.482, 2.984, 21.828], [5.232, 4.1, 22.109], [-0.015, 5.51, 21.627], [5.225, 5.471, 23.578], [8.413, 4.182, 19.826], [7.59, 9.679, 16.104], [9.164, 5.504, 16.459], [6.985, 1.517, 23.218], [6.982, 0.261, 21.637], [8.885, 9.819, 19.968], [1.731, 0.221, 23.59], [5.785, 7.212, 17.322], [6.979, 8.234, 21.82], [7.637, 9.265, 14.15], [4.297, 0.667, 18.06], [7.106, 8.819, 17.965], [4.362, 10.606, 16.088], [6.95, 10.228, 19.436], [0.375, 6.175, 19.66], [2.781, 7.006, 15.93], [3.47, 5.511, 21.627], [8.167, 2.722, 18.441], [8.735, 4.099, 22.112], [8.728, 5.474, 23.579], [3.325, 3.958, 18.03], [5.047, 4.07, 19.879], [8.737, 0.222, 23.589], [5.232, 0.222, 23.592], [5.229, 9.352, 22.119], [3.526, 5.501, 19.44], [3.479, 0.26, 21.635], [1.474, 9.794, 20.066], [-0.016, 2.984, 21.83], [3.475, 6.762, 23.213], [1.732, 4.102, 22.116], [4.942, 2.639, 18.297], [-0.016, 0.262, 21.631], [-0.022, 8.236, 21.822], [5.236, 2.664, 23.638], [1.724, 7.914, 23.642], [0.53, 10.403, 17.923], [3.324, 7.892, 14.213], [5.54, 6.686, 19.312], [3.483, 1.515, 23.218], [3.383, 0.393, 14.406], [8.99, 6.978, 19.856], [9.788, 9.886, 15.669], [1.735, 2.664, 23.646], [5.23, 7.912, 23.64], [6.57, 1.662, 19.265], [8.816, 7.574, 15.897], [6.977, 6.765, 23.208], [6.466, 3.228, 17.24], [6.975, 5.51, 21.623], [10.218, 1.196, 16.678], [8.73, 9.352, 22.115], [-0.016, 1.513, 23.219], [5.233, 9.415, 19.985], [3.719, 6.857, 17.747], [7.415, 5.944, 19.632], [6.986, 2.985, 21.825], [8.725, 7.914, 23.639], [0.014, 5.66, 17.806], [1.722, 4.64, 20.005], [1.728, 9.352, 22.116], [3.478, 8.235, 21.828], [6.816, 4.799, 14.442], [2.026, 9.329, 12.47], [1.729, 5.472, 23.589], [8.733, 2.665, 23.645], [7.381, 5.929, 17.523], [-0.022, 6.766, 23.212], [0.941, 7.692, 16.086], [5.584, 8.902, 16.1], [8.255, 0.784, 17.312], [9.927, 5.288, 14.651], [2.077, 7.193, 19.603], [4.521, 9.44, 12.211], [4.944, 6.273, 15.672], [-0.06, 10.676, 19.609], [5.448, 5.814, 14.066], [9.893, 1.811, 19.076], [9.023, 3.445, 16.788], [1.326, 2.372, 16.395], [4.136, 2.463, 16.146], [6.266, 0.743, 15.559], [0.63, 0.756, 13.735], [2.669, 3.479, 16.415], [6.845, 2.704, 14.887], [3.175, 9.188, 18.924], [0.339, 8.62, 12.184], [7.252, 8.214, 12.89], [3.095, 9.16, 16.813], [2.247, 0.529, 13.192], [5.825, 7.208, 13.091], [2.398, 5.038, 15.705]]}, "run_times": ["melt and quench of 2 cells with the learned potential PET-MAD, 64 runs (168 atoms): 2,099 to 6,248 s each on 4 vCPUs (AMD EPYC, Intel Xeon).", "r²SCAN relaxation, 127 runs (168 atoms): 336 to 10,335 s each on 16 vCPUs (AMD EPYC, Intel Xeon).", "HSE06 single point, 4 runs (168 atoms): 605 to 1,280 s each on 16 vCPUs (AMD EPYC, Intel Xeon)."]}